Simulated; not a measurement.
{"formula": "InAlTeO6", "space_group": "P-31c", "property": "Seebeck coefficient against doping and temperature", "of": {"carriers": "holes"}, "method": {"name": "Boltzmann equation at a constant relaxation time, on r²SCAN's bands with spin–orbit coupling", "program": "The DFT code and BoltzTraP2 26.3.1", "known_error": "In our only tests with gaps over 1 eV in r²SCAN, on three oxides and TiCoSb, whose gaps reach 2.2 eV, it fell short of all 14 measured coefficients, typically by a third. Our checks add no k-points between the lines that a note describes, so a value can occasionally be off by several times what they show, above all where many bands cross near an edge, as in a supercell."}, "notes": ["Each mass is that of one parabolic band with as many holes and the same conductivity or Seebeck coefficient.", "The values without an axis are for grains of all orientations side by side.", "While one sign of carrier conducts, the coefficient depends on how the relaxation time changes with energy, and not on its length. The second set of values has scattering in proportion to the density of states, which in doped crystals missed measurements by more, nearly always falling short, and sometimes had the wrong sign.", "Doping only moves the Fermi level in the static crystal's bands, which is crude at 10²¹ per cm³. Phonon drag and polarons are left out, and whether the crystal can be so doped or so heated isn't calculated.", "The remaining notes are on the crystal's structure and ground state.", "The gap in r²SCAN is typically 20 to 30% too narrow, by our tests."], "caution": "Some of these results are doubtful; see the notes after them.", "structure": {"cell": {"a": 4.998, "c": 9.197}, "sites": [["In", "2b", 0, 0, 0], ["Al", "2c", "1/3", "2/3", 0.25], ["Te", "2d", "2/3", "1/3", 0.25], ["O", "12i", 0.0031, 0.3611, 0.1371]], "relaxed_in": "r²SCAN", "starting_structure": "a calculated one from the Alexandria database"}, "values": {"net_doping_per_cm3": [1e+18, 1e+19, 1e+20, 1e+21], "seebeck_coefficient_microvolt_per_K": {"300 K": [845, 647, 448, 252], "600 K": [906, 708, 509, 311], "900 K": [932, 734, 535, 336]}, "seebeck_coefficient_with_scattering_by_density_of_states_microvolt_per_K": {"300 K": [847, 648, 451, 257], "600 K": [931, 732, 534, 337], "900 K": [962, 763, 565, 366]}, "seebeck_coefficient_by_axis_microvolt_per_K": {"a": {"300 K": [859, 661, 462, 262], "600 K": [906, 707, 509, 310], "900 K": [934, 735, 537, 338]}, "c": {"300 K": [839, 640, 442, 248], "600 K": [906, 708, 510, 312], "900 K": [931, 733, 534, 336]}}, "conductivity_over_relaxation_time_1e18_per_ohm_m_s": {"300 K": [0.0038, 0.038, 0.38, 3.6], "600 K": [0.0033, 0.033, 0.33, 3.3], "900 K": [0.0031, 0.031, 0.31, 3.1]}, "conductivity_over_relaxation_time_by_axis_1e18_per_ohm_m_s": {"a": {"300 K": [0.0018, 0.018, 0.18, 1.8], "600 K": [0.0016, 0.016, 0.16, 1.6], "900 K": [0.0015, 0.015, 0.15, 1.5]}, "c": {"300 K": [0.0078, 0.078, 0.77, 7.4], "600 K": [0.0067, 0.067, 0.67, 6.6], "900 K": [0.0063, 0.063, 0.63, 6.3]}}, "fermi_level_below_the_valence_band_top_eV": {"300 K": [-0.2, -0.15, -0.09, -0.02], "600 K": [-0.45, -0.33, -0.21, -0.09], "900 K": [-0.7, -0.52, -0.34, -0.16]}, "conductivity_mass_in_electron_masses": {"300 K": [7.5, 7.5, 7.5, 7.8], "600 K": [8.6, 8.6, 8.6, 8.7], "900 K": [9.0, 9.0, 9.0, 9.1]}, "seebeck_mass_in_electron_masses": {"300 K": [15, 15, 15, 15], "600 K": [12, 12, 12, 12], "900 K": [9.9, 9.9, 9.9, 9.8]}, "highest_power_factor_over_relaxation_time_1e10_W_per_m_K2_s": {"300 K": 23, "600 K": 32, "900 K": 35}, "doping_at_that_power_factor_per_cm3": {"300 K": 1e+21, "600 K": 1e+21, "900 K": 1e+21}, "seebeck_coefficient_at_that_power_factor_microvolt_per_K": {"300 K": 252, "600 K": 311, "900 K": 336}, "gap_of_these_bands_eV": 2.83}, "ground_state": {"method": "r²SCAN", "program": "dft", "energy_above_hull_meV_per_atom": 12, "magnetic_order": "none"}, "notes_on_the_results": {"notes": ["The holes are so heavy that they may hop rather than move in bands, which the calculation assumes.", "The bands have a gap of 2.83 eV, against a gap of 2.83 eV without spin–orbit coupling.", "Within 0.3 eV of their top, the valence bands have maxima at a point near k = (0.6, −0.2, 0.35) (2 valleys), at a point near k = (0.48, −0.24, 0.17) (6 valleys, 0.06 eV lower), at a point near k = (0.67, −0.33, 0.38) (2 valleys, 0.10 eV lower) and at a point near k = (0.08, 0.01, 0) (one valley, 0.14 eV lower). Here k is in the reciprocal axes of the conventional cell. Valleys with a barrier of under 15 meV between them count as one. Where two bands cross, the interpolation can make the crossing look like a valley.", "The sums count the calculated bands' states within 1.2 eV of the band edges, with BoltzTraP2's limit on the Fermi function's argument (fd._FD_XMAX) set to 60. For the second set, our script finds the mean squared velocity at each energy in bins of 0.005 meV, on up to eight randomly shifted k-meshes.", "BoltzTraP2 interpolated the bands from 435 k-points that symmetry leaves distinct, and misses further points near the edges by about 1 meV. The crystal's lattice planes lie up to 9.2 Å apart, so each k-point near a band edge was put on a line of 16 across the zone, at right angles to those planes. As a check, the sums were repeated with lines of half as many, and with a Fourier series that is smoother from one line to the next, each time with other random shifts. That changes the given tables of Seebeck coefficients and conductivities by 4% or less, with a coefficient's size taken as at least 86 μV/K and at most 500.", "The highest power factor is sought among the dopings of 10¹⁷ to 10²¹ per cm³ that give the coefficient the carriers' own sign, and leave the Fermi level within 0.5 eV of the gap. At 300, 600 and 900 K it is still rising at one of those limits."]}, "run_times": {"this_property": ["r²SCAN+SOC single point with band energies, 3 runs (18 atoms, 48 k-points): from 9 s (bands at 35 k-points) to 76 s (bands at 125 k-points) on 16 vCPUs, summing to 98 s.", "r²SCAN+SOC single point with band energies, 2 runs (18 atoms, 48 k-points): 70 s (bands at 147 k-points) and 81 s (bands at 148 k-points) on 16 vCPUs (Intel Xeon).", "BoltzTraP2, band interpolation and Boltzmann transport, 3 runs (18 atoms, 14 bands): from 18 s (287 irreducible k-points) to 24 s (435 irreducible k-points) on 4 vCPUs (AMD EPYC), summing to 65 s.", "BoltzTraP2, band interpolation and search for valleys (18 atoms, 14 bands, 146 irreducible k-points): 3 s on 4 vCPUs (AMD EPYC).", "Together these used 71 vCPU-minutes."]}}